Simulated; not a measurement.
{"formula": "Rb2Hg2SnTe4", "space_group": "C2/m", "property": "point defect", "of": {"defect": "Sn on Hg's site"}, "method": {"name": "r²SCAN+rVV10 supercell at one k-point, searched from several starting structures in PBEsol, corrected for its size, and set against HSE06's band edges", "program": "VASP 6.6.1, with our DFT code for the band edges and the permittivity, and pydefect 0.10.1 for the correction"}, "notes": ["Charges from +2 to 0 were calculated, in a supercell of 54 atoms whose images lie 12.1 Å apart. There, at one mean-value k-point, away from Γ, VASP relaxed eleven defect structures with PBEsol, and then, with r²SCAN+rVV10, the best at each charge that the defect held. A relaxation stops, often at its first step in the second functional, once it is predicted to gain under 4 meV more in the first or 8 meV in the second, and that gain is counted. One that runs out of steps may have up to 50 meV left. The size correction (after Kumagai and Oba) uses a static permittivity of 11 to 76 by axis.", "Only the nearest neighbours are listed, so longer bonds may be left out."], "caution": "Some of these results are doubtful; see the notes after them.", "values": {"host_band_gap_eV": 0.75, "stable_charges": [2, 0], "further_charges_may_be_stable": true, "transition_levels": [{"charges": "+2/0", "above_valence_band_eV": 0.18, "below_conduction_band_eV": 0.57}], "formation_energy_with_fermi_level_at_valence_band_top_eV": {"+2": 0.0, "+1": 0.19, "0": 0.36}, "formation_energy_with_fermi_level_in_mid_gap_eV": 0.36, "growth_for_these_energies": {"favours_the_defect": "most", "chemical_potentials_from_elements_at_0_K_eV": {"Sn": -0.13, "Hg": 0.0}, "in_equilibrium_with": ["the phases into which the crystal would decompose, in its place", "elemental Hg", "solid Rb₂HgSnTe₄ from the Materials Project", "solid SnTe from the Materials Project", "solid Rb₃SnTe₃ (structure by analogy)"]}, "opposite_growth": {"chemical_potentials_from_elements_at_0_K_eV": {"Sn": -0.23, "Hg": 0.0}, "in_equilibrium_with": ["the phases into which the crystal would decompose, in its place", "elemental Hg", "solid Rb₂HgSnTe₄ from the Materials Project", "solid Rb₂Hg₃Te₄ from the Materials Project"], "adds_to_formation_energy_eV": 0.11}, "capture_of_a_carrier": {"charge_before": 2, "captures": "electron", "zero_phonon_line_eV": 0.55, "relaxation_energy_eV": 0.22, "mean_phonon_energy_meV": 12, "huang_rhys_factor": 19.1, "classical_barrier_to_nonradiative_capture_eV": 0.13, "emission_peak_if_radiative_eV": 0.33, "emission_width_at_300_K_eV": 0.25}}, "structure": {"cell": {"a": 17.044, "b": 4.646, "c": 8.559, "beta": 109.46}, "sites": [["Rb", "4i", 0.1297, 0, 0.5712], ["Hg", "4i", 0.334, 0, 0.0225], ["Sn", "2a", 0, 0, 0], ["Te", "4i", 0.2006, 0, 0.1894], ["Te", "4i", 0.4922, 0, 0.2533]], "relaxed_in": "r²SCAN+rVV10", "starting_structure": "a calculated one from the Alexandria database"}, "ground_state": {"method": "r²SCAN+rVV10", "program": "our DFT code", "energy_above_hull_meV_per_atom": 28, "magnetic_order": "none"}, "notes_on_the_results": {"notes": ["Aligned by the mean electrostatic potential, HSE06's valence-band top lies 0.16 eV below r²SCAN+rVV10's, and its conduction-band bottom 0.25 eV above r²SCAN+rVV10's, whose gap is 0.34 eV with the supercell's settings. These values leave out spin–orbit coupling, which hardly changes the ground state's gap. Unless it is said below, a deep level stays put while those edges move, so its depth changes by that edge's shift.", "The level (+2/0) takes more than one electron at once, but there the charge +1 lies 0.02 eV higher, so near that a negative U isn't shown.", "At a charge of +2, it has 4 Te at 2.72 to 2.84 Å, where Hg had 4 Te at 2.76 to 3.06 Å. At a charge of 0, it has 4 Te at 2.84 to 3.16 Å, where Hg had 4 Te at 2.76 to 3.06 Å, and lies 0.6 Å off the site.", "These energies put the crystal 28 meV per atom above its competing phases of other formulas, which is within the functional's error, so it is taken as level with them, which narrows the chemical potentials' range or fixes them.", "At a charge of +2 the defect can capture an electron from the conduction-band bottom, which frees 0.55 eV. The atoms then move, by 10.0 amu^½ Å in mass-weighted distance, and give 0.22 eV to phonons, so the emission peaks at 0.33 eV. Of that relaxation, 0.14 eV is the correction for the cell's size, mostly for the ions' polarisation beyond it. The motion and its forces are only those within the cell. By the forces that set off that motion, the phonons' mean energy is 12 meV, and so the Huang–Rhys factor is 19. That makes the band 0.12 eV wide at half its height in the cold, and 0.25 eV at 300 K. The two states' parabolas cross 0.13 eV up, which is the classical barrier to capture without light. Any error in HSE06's gap passes into these energies. This capture is at the level (+2/+1), 0.19 eV above the valence-band top and 0.55 eV below the conduction-band bottom. That isn't among the levels above, since the state at a charge of +1 misses being stable by 0.02 eV where it comes nearest. In that state, with one unpaired electron and 46% of the atoms' spin on one Sn and three Te, it has 4 Te at 2.79 to 3.08 Å, where Hg had 4 Te at 2.76 to 3.06 Å, and lies 0.6 Å off the site. Stiff modes rule the phonons' mean energy, so the Huang–Rhys factor is a lower bound. In our tests in GaN, this method's emission peaks were 0.15 to 0.9 eV too low.", "No run was made at a negative charge, since the search stops where PBEsol shows no level of the defect's own for more electrons, so such a state isn't ruled out. That near the valence-band top, and at so high a charge, (+2/0) may not lie in the gap at all, given the error of the correction for the cell's size. Not every starting structure settled in the search for a distortion that traps an electron at a charge of +2, so a lower state at a charge of +1 may have been missed.", "The remaining notes are on the crystal's structure and ground state.", "In r²SCAN+rVV10, a gap as narrow as this crystal's is often half the real one, or less."], "on_the_method": {"known_error": "This sort of defect wasn't checked systematically, but donors' levels deeper than 0.1 eV were 0.4 eV from measured ones on average, and anion vacancies' 0.6 eV; formation energies were 0.5 eV off for Schottky and Frenkel pairs, nearly all in halides, and a like calculation of neutral oxygen vacancies was 0.8 eV off."}}, "run_times": {"this_property": ["Our DFT code, r²SCAN single point, 2 runs (9 atoms): 14 s (36 k-points) and 34 s (135 k-points) on 4 vCPUs (Intel Xeon).", "Our DFT code, r²SCAN single point with band energies, 2 runs (9 atoms, 80 k-points): 13 s (bands at 63 k-points) and 17 s (bands at 142 k-points) on 16 vCPUs (Intel Xeon).", "Our DFT code, r²SCAN single point with band energies, 2 runs (9 atoms, 80 k-points): 36 s (bands at 4 k-points) and 46 s (bands at 30 k-points) on 4 vCPUs (Intel Xeon).", "Our DFT code, HSE06 single point with band energies (9 atoms, 72 k-points, bands at 7 k-points): 3.4 min on 32 vCPUs (Intel Xeon).", "Our DFT code, r²SCAN DFPT Γ-point phonons, permittivity and Born charges with their ground state (9 atoms, 80 k-points, 640-point k-mesh for the density and further k-points of its own for the field's response): 5.3 min on 16 vCPUs (Intel Xeon).", "Our DFT code, r²SCAN DFPT Γ-point phonons with their ground state (9 atoms, 288 k-points): 3.2 min on 16 vCPUs (Intel Xeon).", "pydefect, finite-size charge corrections, 10 runs: 2 to 3 s each on 4 vCPUs (AMD EPYC), summing to 23 s.", "Its runs, timed or not, include those on the perfect crystal, and any on an element, but not those behind its hull of competing phases."]}}